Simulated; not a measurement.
{"what": "The passage of one Nb atom through monolayer 1H-TaS₂ with two S vacancies, one in each face and as close as they can be.", "series": ["Metals through monolayer 1H-TaS₂ with two S vacancies, one in each face and as close as they can be (the metal changes)", "Nb through openings in monolayer 1H-TaS₂ (the opening changes)", "Nb through sheets with two chalcogen vacancies, one in each face and as close as they can be (the sheet changes)"], "method": "Plane-wave PAW DFT in our DFT code, with a smooth cutoff about 330 eV, Gaussian smearing of 0.1 eV, a dipole correction and a search for lower electronic states at each minimum and top. Structures, and every value that names no other method, are from rev-vdW-DF2 on a shifted 2×2 k-mesh, at its own lattice constant. The values of r²SCAN+rVV10, RPBE are single points at those structures, and not their own minima or saddles. RPBE has no dispersion. In our tests r²SCAN+rVV10 made cells of this sheet magnetic with no guest, which is probably false and makes that method's values noisy. Each value under energies includes the change that rev-vdW-DF2 gave on a shifted 4×4 k-mesh. The periodic cell is neutral, with one guest, and the sheet free-standing, with no substrate, metal film or field. Energies are static, with no zero-point or thermal terms, and with collinear spin and no spin–orbit coupling.", "search": "The learned potential PET-MAD-S 1.6 proposed the structures: it dropped the atom on up to ten spots of each face (or of one, where they're alike) and put it at 16 random places in the sheet, all within 2.5 Å of the defect's middle, and relaxed 13 ways through, of which 2 had their minima relaxed in DFT. The minima and tops given here were then relaxed in rev-vdW-DF2, with every atom free and the cell fixed, the tops by a climbing elastic band. The atom was also dropped into the widest channel in rev-vdW-DF2 itself. The path is the lowest over all those hops, which may be joined through copies by symmetry. Hops that looked far lower than the highest weren't climbed. No path was tried on which the atom stays behind in place of one of the sheet's, so a lower route may exist. The landings and the path were chosen on the coarser k-mesh. In choosing the deepest minimum, two more within 0.15 eV of the lowest were also compared on the finer one.", "lab_check": "The barriers are unchecked, as we found no measured one for a metal's passage through a known opening. Against related measurements, mostly on supported sheets or bulk crystals, r²SCAN+rVV10 missed two of our marks. Taking a top under the free atom's energy plus 0.3 eV as passable, it gave 4 of 5 reported outcomes (3 of them inferred with DFT's help), but not the only one that was blocked, Au at bilayer silica. For K on graphene it gave a binding 46% (0.46 eV) stronger, and a height just over 7% lower, than those on graphite, against marks of 25% and 7%. It met our marks on 6 bond lengths in graphene's holes (1.2% off on average; 4 are EXAFS fits of N-doped carbon powders) and on adatoms' sites and magnetism (5 of 6 right, but not Co's site).", "known_errors": "The search can miss a lower path or minimum. A second one, with other random starts and twice the effort, moved 5 of 58 random cases' barriers by over 0.1 eV: one down by 0.4 eV (53%), and four up by 8 to 14%. Another learned potential led DFT to a barrier over 0.1 eV lower in 2 of 27 (by 4 to 5%), and to such a deeper minimum in 1 of 28 (by 7% of its binding). Cells about twice as large moved 10 barriers by 0.05 eV on average (1.5% of their mean, but 45% of the smallest), and their binding energies by up to 7%, though the cases that depend most on the k-mesh weren't among them. In 4 cases VASP, on the same structures, differed by up to 0.02 eV in the barrier (at most 8%) and up to 0.13 eV in the binding energy (29% of that one).", "definitions": "A minimum counts if the guest has pulled none of the sheet's atoms from its place and lies within 3.3 Å of the defect's axis, or else only where no other was found. A landing is the lowest such one that an atom dropped from that side relaxed into, which can lie within the sheet, or at which the proposed paths stopped at over 2.1 Å from the middle on that side, if the way from there has the same top. A barrier is the path's top over that landing, so it leaves out the energy to get away again afterwards. The binding energy is the free atom's and the empty sheet's, less that of the deepest minimum that counts, which needn't lie on the path. A height is over the sheet's middle plane, as that lies about the atom. The solid metal is bcc Nb.", "empty_sheet": {"cell": "Ta16S30", "unstrained_lattice_constant_A": 3.325, "faces_are_alike": true, "widest_straight_channel_radius_to_the_nuclei_A": 1.89, "cell_moment_muB": {"rev-vdW-DF2": 0.0, "r²SCAN+rVV10": 0.42, "RPBE": 0.0}, "work_function_of_the_upper_face_eV": 5.96, "about": "This is the lowest form that was found from starts near the plain cut. One whose atoms have hopped to other sites could be lower.", "largest_move_as_the_opening_relaxed_A": 0.08}, "free_atom_moment_muB": {"rev-vdW-DF2": 5.0, "r²SCAN+rVV10": 5.0, "RPBE": 5.0}, "energies": {"barrier_from_above_eV": {"rev-vdW-DF2": 2.57, "r²SCAN+rVV10": 2.73, "RPBE": 2.81}, "binding_energy_eV": {"rev-vdW-DF2": 6.86, "r²SCAN+rVV10": 6.29, "RPBE": 5.8}, "top_over_the_free_atom_eV": {"rev-vdW-DF2": -4.29, "r²SCAN+rVV10": -3.56, "RPBE": -2.99}, "deepest_minimum_over_the_solid_metal_eV": {"rev-vdW-DF2": 0.49}, "top_over_the_solid_metal_eV": {"rev-vdW-DF2": 3.06}, "deepest_minimum_over_an_adatom_on_the_perfect_sheet_eV": {"rev-vdW-DF2": 0.02, "r²SCAN+rVV10": -0.36, "RPBE": 0.01}, "top_over_an_adatom_on_the_perfect_sheet_eV": {"rev-vdW-DF2": 2.59, "r²SCAN+rVV10": 2.38, "RPBE": 2.82}}, "agreement": {"barrier_from_above": "The 3 functionals span 0.24 eV (9% of rev-vdW-DF2's value), and agree on the sign.", "binding_energy": "The 3 functionals span 1.06 eV (15% of rev-vdW-DF2's value), and agree on the sign.", "top_over_the_free_atom": "The 3 functionals span 1.30 eV (30% of rev-vdW-DF2's value), and agree on the sign."}, "rates": {"about": "log₁₀ of the passages a second of an atom at the upper landing, by Arrhenius's law with an assumed, and not calculated, attempt frequency of 10¹³ per second. It leaves out getting away on the far side, and the atom's leaving by easier ways.", "at_100_C": {"rev-vdW-DF2": -21.7, "r²SCAN+rVV10": -23.9, "RPBE": -25.0, "spread_in_decades": 3.2}, "at_400_C": {"rev-vdW-DF2": -6.2, "r²SCAN+rVV10": -7.4, "RPBE": -8.0, "spread_in_decades": 1.8}}, "landing_from_above": {"height_A": 1.65, "nearest_neighbours_A": {"S": [2.49, 2.51], "Ta": [2.52, 2.89, 2.91]}, "guest_hirshfeld_moment_muB": 0.0, "guest_bader_charge_e": 0.59, "largest_move_of_a_sheet_atom_A": 0.66, "cell_moment_muB": {"rev-vdW-DF2": 0.0, "r²SCAN+rVV10": 0.76, "RPBE": 0.0}, "work_function_of_the_upper_face_eV": 5.65}, "top_of_the_path": {"height_A": 0.03, "nearest_neighbours_A": {"Ta": [2.48, 2.48, 2.93, 3.12], "S": [2.55, 2.56]}, "guest_hirshfeld_moment_muB": 0.0, "guest_bader_charge_e": 0.44, "largest_move_of_a_sheet_atom_A": 1.2, "cell_moment_muB": {"rev-vdW-DF2": 0.0, "r²SCAN+rVV10": 0.74, "RPBE": 0.0}, "work_function_of_the_upper_face_eV": 5.73, "energy_of_bending_the_sheet_alone_eV": 2.75}, "lower_minimum_with_an_atom_of_the_sheet_out_of_its_place": {"under_the_deepest_that_counts_eV": 0.09, "height_A": 1.42, "from_the_axis_A": 0.85, "nearest_neighbours_A": {"S": [2.43, 2.61, 2.64, 2.77], "Ta": [2.64, 2.77, 3.02, 3.38]}, "sheet_bonds_opened": ["S–Ta from 2.48 to 4.25 Å", "S–Ta from 2.52 to 5.47 Å"], "sheet_bonds_made": ["S–Ta from 5.28 to 2.41 Å", "S–Ta from 4.08 to 2.39 Å"]}, "path": {"about": "From above to below, in rev-vdW-DF2, without the finer mesh. Energies count from the landing from above, and the images' include the smearing's entropy.", "steps": [{"minimum_eV": 0.0, "height_A": 1.65, "nearest_neighbours_A": {"S": [2.49, 2.51], "Ta": [2.52, 2.89, 2.91]}}, {"hop": "climbed", "top_eV": 0.18, "images_height_A": [1.65, 1.77, 1.65, 1.93, 2.06], "images_eV": [0.0, 0.16, 0.01, 0.17, 0.06], "images_cell_moment_muB": [0, 0, 0, 0, 0], "its_dips_relaxed": [{"minimum_eV": 0.01, "height_A": 1.65, "nearest_neighbours_A": {"S": [2.47, 2.55], "Ta": [2.53, 2.87, 2.94]}}]}, {"minimum_eV": 0.08, "height_A": 2.06, "nearest_neighbours_A": {"S": [2.39, 2.39], "Ta": [2.66, 2.66, 3.31]}}, {"hop": "climbed", "top_eV": 2.6, "images_height_A": [2.06, 1.59, 1.31, 1.06, 0.03, -1.01, -1.19, -1.61, -2.06], "images_eV": [0.06, 0.42, 1.28, 1.82, 2.6, 1.85, 1.58, 0.2, 0.06], "images_cell_moment_muB": [0, 0, 0, 0, 0, 0, 0, 0, 0]}, {"minimum_eV": 0.08, "height_A": -2.06, "nearest_neighbours_A": {"S": [2.39, 2.39], "Ta": [2.66, 2.66, 3.31]}}, {"hop": "a copy of another by symmetry", "top_eV": 0.18, "images_height_A": [-2.06, -1.93, -1.65, -1.77, -1.65], "images_eV": [0.06, 0.17, 0.01, 0.16, 0.0], "images_cell_moment_muB": [0, 0, 0, 0, 0], "its_dips_relaxed": [{"minimum_eV": 0.01, "height_A": -1.65, "nearest_neighbours_A": {"S": [2.47, 2.55], "Ta": [2.53, 2.87, 2.94]}}]}, {"minimum_eV": 0.0, "height_A": -1.65, "nearest_neighbours_A": {"S": [2.49, 2.51], "Ta": [2.52, 2.89, 2.91]}}], "crosses_this_far_from_the_axis_A": 0.9}, "structures": {"about": "Cartesian positions in Å, from rev-vdW-DF2, of the guest and of 24 of the sheet's atoms about its way.", "cell": [[13.302, 0.0, 0.0], [-6.651, 11.52, 0.0], [0.0, 0.0, 17.0]], "empty": ["Ta -1.70 0.98 0.00", "S -1.63 2.81 1.59", "S -1.63 2.81 -1.59", "Ta 1.66 -4.81 0.00", "Ta 0.00 -1.87 0.00", "S 1.60 -2.83 1.56", "S 1.60 -2.83 -1.56", "Ta 1.62 0.94 0.00", "S 3.25 0.03 1.56", "S 3.25 0.03 -1.56", "Ta -0.02 3.83 0.00", "S 1.65 2.81 1.55", "S 1.65 2.81 -1.55", "Ta 3.28 -1.90 0.00", "S 4.97 -2.87 1.54", "S 4.97 -2.87 -1.54", "Ta 4.99 0.97 0.00", "Ta 3.32 3.88 0.00", "S -3.25 0.01 1.59", "S -3.25 0.01 -1.59", "Ta -1.70 -4.82 0.00", "Ta -3.33 -1.90 0.00", "S -1.61 -2.83 1.55", "S -1.61 -2.83 -1.55"], "landing_from_above": ["Nb -0.80 0.42 1.53", "Ta -2.02 1.16 -0.54", "S -1.67 2.77 1.49", "S -1.60 3.10 -1.80", "Ta 1.71 -4.83 0.02", "Ta 0.11 -1.87 0.02", "S 1.67 -2.85 1.58", "S 1.66 -2.86 -1.56", "Ta 1.67 0.84 0.04", "S 3.31 -0.02 1.58", "S 3.30 0.00 -1.55", "Ta 0.02 3.78 0.01", "S 1.56 2.70 1.66", "S 1.66 2.77 -1.50", "Ta 3.34 -1.93 0.00", "S 5.02 -2.90 1.57", "S 5.03 -2.91 -1.54", "Ta 5.04 0.93 0.02", "Ta 3.28 3.82 0.10", "S -3.26 0.06 1.48", "S -3.49 -0.16 -1.81", "Ta -1.66 -4.74 0.10", "Ta -3.27 -1.91 0.00", "S -1.55 -2.68 1.66", "S -1.57 -2.82 -1.51"], "top_of_the_path": ["Nb 0.78 -0.44 0.03", "Ta -1.77 1.02 0.00", "S -1.70 2.81 1.67", "S -1.58 2.88 -1.48", "Ta 1.67 -4.82 -0.12", "Ta -0.12 -2.54 -0.93", "S 1.44 -2.61 1.21", "S 1.96 -3.01 -1.91", "Ta 2.16 1.40 0.96", "S 3.58 -0.21 1.90", "S 2.96 0.06 -1.20", "Ta -0.05 3.93 0.24", "S 1.60 3.34 2.10", "S 1.60 2.75 -1.11", "Ta 3.47 -2.01 -0.01", "S 5.05 -2.92 1.58", "S 5.06 -2.92 -1.59", "Ta 5.02 0.96 0.11", "Ta 3.37 3.88 0.17", "S -3.29 -0.07 1.48", "S -3.28 0.06 -1.67", "Ta -1.67 -4.85 -0.18", "Ta -3.43 -1.92 -0.23", "S -1.58 -2.75 1.13", "S -2.06 -3.04 -2.09"]}, "run_times": ["relaxation with rev-vdW-DF2 in our DFT code (3 atoms): 9 s on 8 vCPUs (AMD EPYC).", "starting structures, relaxed by the learned potential PET-MAD-S 1.6 (46 atoms): 27 s on 4 vCPUs (AMD EPYC).", "rev-vdW-DF2 relaxations in our DFT code, with searches for lower electronic states, 20 runs (46 to 47 atoms): 79 to 899 s each on 16 vCPUs (AMD EPYC, Intel Xeon).", "a search for resting places and paths, by the learned potential PET-MAD-S 1.6 (47 atoms): 677 s on 8 vCPUs (AMD EPYC).", "rev-vdW-DF2 climbing elastic band in our DFT code, with a search for lower electronic states at its top, 3 runs (47 atoms): 581 to 1,180 s each on 16 vCPUs (AMD EPYC, Intel Xeon).", "single points in our DFT code, with searches for lower electronic states, by rev-vdW-DF2, r²SCAN+rVV10, RPBE, 6 runs (1 to 47 atoms): 132 to 1,782 s each on 16 vCPUs (AMD EPYC, AMD EPYC 9755, Intel Xeon).", "single points in our DFT code, with searches for lower electronic states, by rev-vdW-DF2 (46 atoms): 108 s on 16 vCPUs (Intel Xeon).", "rev-vdW-DF2 relaxation of the solid metal in our DFT code (1 atoms): 31 s on 8 vCPUs (Intel Xeon)."]}